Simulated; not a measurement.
{"material": "amorphous Ta₂Zr₂O₉ on GaN", "family": "amorphous insulators on GaN and silicon carbide", "design": {"channel": "GaN", "host": "Zr", "guest": "Ta", "share": 0.5, "nitrogen": 0}, "what": "one periodic stack of amorphous Ta₂Zr₂O₉ and GaN(0001), with two interfaces", "formula": "Ga120Ta16Zr16H18N120O81", "method": "Quenched from the melt with the learned potential PET-MAD, and partly relaxed in r²SCAN with the channel's inner planes held. The barriers use this stack's line-up, HSE06 edges for the channel, and dielectric-dependent PBE0 edges for the vibrating glass. The channel is two mirrored halves, whose backs are capped with hydrogen and face each other across a gap.", "check_against_measurements": {"summary": "Barriers for holes were compared with 18 photoemission values from three groups, mostly of simple oxides on GaN. A change of insulator within one group's values was 0.63 eV off, against 1.03 eV for predicting no change, but among the metal oxides alone it was hardly better than predicting no change. Barriers for electrons failed the same check (1.6 eV off, no better than no change), and oxynitrides, the interface's own dipole and the other properties are unchecked.", "properties": {"barrier for holes": {"bar": "missed, with an error in a change of 0.63 eV, where 0.5 was allowed and predicting no change gives 1.03", "least_change_taken_as_resolved": "0.65 eV"}}, "failed": {"barrier for electrons": "an error in a change of 1.63 eV, against a bar of 0.50 and 1.60 for predicting no change"}}, "known_limit": "Against 12 measured cases on GaN and SiC, ten of this method's conduction edges were within about 0.8 eV, as often high as low. MgO's was about 3 eV too low, and that of an oxide of Al and Ti 1.5 eV too high. So a change in the barrier for electrons between insulators was no better than predicting none.", "caveats": ["By our own rule, a cell is partly crystallised if its cations' strongest Bragg peak is over half a perfect crystal's. Glassy ones have 0.15 to 0.4 of it, and some lie between.", "The hybrid's gaps of these glasses can miss those of real films by about 2 eV either way. Silica's is 9.9 eV against a measured 8.9 (Afanas'ev and Stesmans, 2000), and MgO's barriers on GaN are 2.3 eV for holes and 0.1 for electrons, against a measured 1.2 and 2.8 (Supardan and colleagues, 2019)."], "against_photoemission": "This very pair wasn't compared. In the check's Ta₂O₅ on GaN, the insulator's conduction edge over the channel's valence edge is 0.78 eV above one group's measured value, and the barrier for holes is 0.44 eV above one group's measured value. In the check's ZrO₂ on GaN, the insulator's conduction edge over the channel's valence edge is 0.32 eV below one group's measured value, and the barrier for holes is 0.75 eV above one group's measured value. This design may miss by another amount.", "quench_ps": 14.1, "partly_crystallised": false, "strongest_bragg_peak_of_the_cations": 0.365, "barriers_ev": {"electrons": 1.7, "holes": 0.7}, "r2scan_gap_at_one_k_point_ev": 2.039, "largest_force_left_ev_angstrom": 0.058, "structure_from_learned_potential": {"lattice_angstrom": [[9.567, 5.524, 0.0], [-9.567, 5.524, 0.0], [0.0, 0.0, 46.28]], "sites_fractional": [["Ga", 0.9971, 0.5027, 0.6062], ["Ga", 0.1714, 0.8358, 0.6075], ["Ga", 0.0012, 0.0029, 0.5994], ["Ga", 0.1674, 0.3398, 0.6054], ["Ga", 0.3336, 0.6709, 0.6076], ["Ga", 0.3309, 0.167, 0.6065], ["Ga", 0.5, 0.5047, 0.6065], ["Ga", 0.6665, 0.8337, 0.6064], ["Ga", 0.4987, 0.0045, 0.6071], ["Ga", 0.6635, 0.3343, 0.6021], ["Ga", 0.8285, 0.665, 0.6048], ["Ga", 0.836, 0.1736, 0.6079], ["N", 0.1664, 0.6677, 0.5928], ["N", 0.3333, 0.0016, 0.5918], ["N", 0.1659, 0.1707, 0.5918], ["N", 0.335, 0.5063, 0.5919], ["N", 0.5015, 0.8376, 0.5933], ["N", 0.4943, 0.3352, 0.5921], ["N", 0.6663, 0.6702, 0.5914], ["N", 0.8333, 0.0039, 0.5934], ["N", 0.6678, 0.1661, 0.5925], ["N", 0.8328, 0.5031, 0.5905], ["N", 0.0007, 0.834, 0.5936], ["N", 0.9986, 0.3366, 0.5925], ["Ga", 0.1671, 0.6665, 0.5507], ["Ga", 0.3336, 1.0, 0.5503], ["Ga", 0.1686, 0.169, 0.5493], ["Ga", 0.3342, 0.5018, 0.5503], ["Ga", 0.4994, 0.8335, 0.5508], ["Ga", 0.4985, 0.3339, 0.55], ["Ga", 0.666, 0.6667, 0.5498], ["Ga", 0.8315, 0.0006, 0.5499], ["Ga", 0.6666, 0.1655, 0.5502], ["Ga", 0.8341, 0.5006, 0.5493], ["Ga", 0.0006, 0.8317, 0.5498], ["Ga", 0.9996, 0.3339, 0.5504], ["N", 0.0, 0.5, 0.5363], ["N", 0.1667, 0.8333, 0.5363], ["N", 0.0, 0.0, 0.5363], ["N", 0.1667, 0.3333, 0.5363], ["N", 0.3333, 0.6667, 0.5363], ["N", 0.3333, 0.1667, 0.5363], ["N", 0.5, 0.5, 0.5363], ["N", 0.6667, 0.8333, 0.5363], ["N", 0.5, 0.0, 0.5363], ["N", 0.6667, 0.3333, 0.5363], ["N", 0.8333, 0.6667, 0.5363], ["N", 0.8333, 0.1667, 0.5363], ["Ga", 0.0, 0.5, 0.494], ["Ga", 0.1667, 0.8333, 0.494], ["Ga", 0.0, 0.0, 0.494], ["Ga", 0.1667, 0.3333, 0.494], ["Ga", 0.3333, 0.6667, 0.494], ["Ga", 0.3333, 0.1667, 0.494], ["Ga", 0.5, 0.5, 0.494], ["Ga", 0.6667, 0.8333, 0.494], ["Ga", 0.5, 0.0, 0.494], ["Ga", 0.6667, 0.3333, 0.494], ["Ga", 0.8333, 0.6667, 0.494], ["Ga", 0.8333, 0.1667, 0.494], ["N", 0.1667, 0.6667, 0.4802], ["N", 0.3333, 1.0, 0.4802], ["N", 0.1667, 0.1667, 0.4802], ["N", 0.3333, 0.5, 0.4802], ["N", 0.5, 0.8333, 0.4802], ["N", 0.5, 0.3333, 0.4802], ["N", 0.6667, 0.6667, 0.4802], ["N", 0.8333, 1.0, 0.4802], ["N", 0.6667, 0.1667, 0.4802], ["N", 0.8333, 0.5, 0.4802], ["N", 0.0, 0.8333, 0.4802], ["N", 1.0, 0.3333, 0.4802], ["Ga", 0.1667, 0.6667, 0.4379], ["Ga", 0.3333, 1.0, 0.4379], ["Ga", 0.1667, 0.1667, 0.4379], ["Ga", 0.3333, 0.5, 0.4379], ["Ga", 0.5, 0.8333, 0.4379], ["Ga", 0.5, 0.3333, 0.4379], ["Ga", 0.6667, 0.6667, 0.4379], ["Ga", 0.8333, 1.0, 0.4379], ["Ga", 0.6667, 0.1667, 0.4379], ["Ga", 0.8333, 0.5, 0.4379], ["Ga", 0.0, 0.8333, 0.4379], ["Ga", 1.0, 0.3333, 0.4379], ["N", 0.0, 0.5, 0.4241], ["N", 0.1667, 0.8333, 0.4241], ["N", 0.0, 0.0, 0.4241], ["N", 0.1667, 0.3333, 0.4241], ["N", 0.3333, 0.6667, 0.4241], ["N", 0.3333, 0.1667, 0.4241], ["N", 0.5, 0.5, 0.4241], ["N", 0.6667, 0.8333, 0.4241], ["N", 0.5, 0.0, 0.4241], ["N", 0.6667, 0.3333, 0.4241], ["N", 0.8333, 0.6667, 0.4241], ["N", 0.8333, 0.1667, 0.4241], ["Ga", 0.0, 0.5, 0.3818], ["Ga", 0.1667, 0.8333, 0.3818], ["Ga", 0.0, 0.0, 0.3818], ["Ga", 0.1667, 0.3333, 0.3818], ["Ga", 0.3333, 0.6667, 0.3818], ["Ga", 0.3333, 0.1667, 0.3818], ["Ga", 0.5, 0.5, 0.3818], ["Ga", 0.6667, 0.8333, 0.3818], ["Ga", 0.5, 0.0, 0.3818], ["Ga", 0.6667, 0.3333, 0.3818], ["Ga", 0.8333, 0.6667, 0.3818], ["Ga", 0.8333, 0.1667, 0.3818], ["N", 0.1667, 0.6667, 0.368], ["N", 0.3333, 1.0, 0.368], ["N", 0.1667, 0.1667, 0.368], ["N", 0.3333, 0.5, 0.368], ["N", 0.5, 0.8333, 0.368], ["N", 0.5, 0.3333, 0.368], ["N", 0.6667, 0.6667, 0.368], ["N", 0.8333, 1.0, 0.368], ["N", 0.6667, 0.1667, 0.368], ["N", 0.8333, 0.5, 0.368], ["N", 0.0, 0.8333, 0.368], ["N", 1.0, 0.3333, 0.368], ["H", 0.3333, 1.0, 0.3459], ["H", 0.1667, 0.1667, 0.3459], ["H", 0.3333, 0.5, 0.3459], ["H", 0.5, 0.8333, 0.3459], ["H", 0.6667, 0.6667, 0.3459], ["H", 0.6667, 0.1667, 0.3459], ["H", 0.8333, 0.5, 0.3459], ["H", 0.0, 0.8333, 0.3459], ["H", 1.0, 0.3333, 0.3459], ["Ga", 0.0028, 0.5033, 0.0009], ["Ga", 0.1725, 0.8361, 0.0003], ["Ga", 0.0044, 0.0054, 0.0013], ["Ga", 0.1743, 0.3385, 0.0007], ["Ga", 0.3383, 0.6694, 0.9991], ["Ga", 0.3387, 0.1704, 0.9994], ["Ga", 0.5042, 0.5038, 0.9997], ["Ga", 0.6721, 0.8357, 0.9991], ["Ga", 0.5031, 0.0036, 0.9996], ["Ga", 0.6675, 0.3348, 0.9997], ["Ga", 0.8379, 0.6708, 0.0005], ["Ga", 0.8367, 0.1733, 0.0008], ["N", 0.1704, 0.6678, 0.0138], ["N", 0.3376, 0.0045, 0.014], ["N", 0.1726, 0.1699, 0.0139], ["N", 0.338, 0.5052, 0.014], ["N", 0.5057, 0.8375, 0.0129], ["N", 0.5036, 0.3365, 0.0139], ["N", 0.6704, 0.6692, 0.0139], ["N", 0.8363, 0.0053, 0.0139], ["N", 0.6685, 0.169, 0.0139], ["N", 0.8336, 0.5019, 0.0137], ["N", 0.0064, 0.8384, 0.0139], ["N", 0.0062, 0.3378, 0.0143], ["Ga", 0.1675, 0.6667, 0.0559], ["Ga", 0.3341, 0.0009, 0.0559], ["Ga", 0.168, 0.1671, 0.0561], ["Ga", 0.3342, 0.5011, 0.056], ["Ga", 0.501, 0.834, 0.0554], ["Ga", 0.5005, 0.3337, 0.0559], ["Ga", 0.6669, 0.6669, 0.0559], ["Ga", 0.8332, 0.0004, 0.056], ["Ga", 0.6666, 0.1668, 0.056], ["Ga", 0.8329, 0.5, 0.056], ["Ga", 0.0012, 0.834, 0.0561], ["Ga", 0.001, 0.3339, 0.0562], ["N", 0.0, 0.5, 0.0699], ["N", 0.1667, 0.8333, 0.0699], ["N", 0.0, 0.0, 0.0699], ["N", 0.1667, 0.3333, 0.0699], ["N", 0.3333, 0.6667, 0.0699], ["N", 0.3333, 0.1667, 0.0699], ["N", 0.5, 0.5, 0.0699], ["N", 0.6667, 0.8333, 0.0699], ["N", 0.5, 0.0, 0.0699], ["N", 0.6667, 0.3333, 0.0699], ["N", 0.8333, 0.6667, 0.0699], ["N", 0.8333, 0.1667, 0.0699], ["Ga", 0.0, 0.5, 0.1122], ["Ga", 0.1667, 0.8333, 0.1122], ["Ga", 0.0, 0.0, 0.1122], ["Ga", 0.1667, 0.3333, 0.1122], ["Ga", 0.3333, 0.6667, 0.1122], ["Ga", 0.3333, 0.1667, 0.1122], ["Ga", 0.5, 0.5, 0.1122], ["Ga", 0.6667, 0.8333, 0.1122], ["Ga", 0.5, 0.0, 0.1122], ["Ga", 0.6667, 0.3333, 0.1122], ["Ga", 0.8333, 0.6667, 0.1122], ["Ga", 0.8333, 0.1667, 0.1122], ["N", 0.1667, 0.6667, 0.1261], ["N", 0.3333, 1.0, 0.1261], ["N", 0.1667, 0.1667, 0.1261], ["N", 0.3333, 0.5, 0.1261], ["N", 0.5, 0.8333, 0.1261], ["N", 0.5, 0.3333, 0.1261], ["N", 0.6667, 0.6667, 0.1261], ["N", 0.8333, 1.0, 0.1261], ["N", 0.6667, 0.1667, 0.1261], ["N", 0.8333, 0.5, 0.1261], ["N", 0.0, 0.8333, 0.1261], ["N", 1.0, 0.3333, 0.1261], ["Ga", 0.1667, 0.6667, 0.1684], ["Ga", 0.3333, 1.0, 0.1684], ["Ga", 0.1667, 0.1667, 0.1684], ["Ga", 0.3333, 0.5, 0.1684], ["Ga", 0.5, 0.8333, 0.1684], ["Ga", 0.5, 0.3333, 0.1684], ["Ga", 0.6667, 0.6667, 0.1684], ["Ga", 0.8333, 1.0, 0.1684], ["Ga", 0.6667, 0.1667, 0.1684], ["Ga", 0.8333, 0.5, 0.1684], ["Ga", 0.0, 0.8333, 0.1684], ["Ga", 1.0, 0.3333, 0.1684], ["N", 0.0, 0.5, 0.1822], ["N", 0.1667, 0.8333, 0.1822], ["N", 0.0, 0.0, 0.1822], ["N", 0.1667, 0.3333, 0.1822], ["N", 0.3333, 0.6667, 0.1822], ["N", 0.3333, 0.1667, 0.1822], ["N", 0.5, 0.5, 0.1822], ["N", 0.6667, 0.8333, 0.1822], ["N", 0.5, 0.0, 0.1822], ["N", 0.6667, 0.3333, 0.1822], ["N", 0.8333, 0.6667, 0.1822], ["N", 0.8333, 0.1667, 0.1822], ["Ga", 0.0, 0.5, 0.2245], ["Ga", 0.1667, 0.8333, 0.2245], ["Ga", 0.0, 0.0, 0.2245], ["Ga", 0.1667, 0.3333, 0.2245], ["Ga", 0.3333, 0.6667, 0.2245], ["Ga", 0.3333, 0.1667, 0.2245], ["Ga", 0.5, 0.5, 0.2245], ["Ga", 0.6667, 0.8333, 0.2245], ["Ga", 0.5, 0.0, 0.2245], ["Ga", 0.6667, 0.3333, 0.2245], ["Ga", 0.8333, 0.6667, 0.2245], ["Ga", 0.8333, 0.1667, 0.2245], ["N", 0.1667, 0.6667, 0.2383], ["N", 0.3333, 1.0, 0.2383], ["N", 0.1667, 0.1667, 0.2383], ["N", 0.3333, 0.5, 0.2383], ["N", 0.5, 0.8333, 0.2383], ["N", 0.5, 0.3333, 0.2383], ["N", 0.6667, 0.6667, 0.2383], ["N", 0.8333, 1.0, 0.2383], ["N", 0.6667, 0.1667, 0.2383], ["N", 0.8333, 0.5, 0.2383], ["N", 0.0, 0.8333, 0.2383], ["N", 1.0, 0.3333, 0.2383], ["H", 0.3333, 1.0, 0.2603], ["H", 0.1667, 0.1667, 0.2603], ["H", 0.3333, 0.5, 0.2603], ["H", 0.5, 0.8333, 0.2603], ["H", 0.6667, 0.6667, 0.2603], ["H", 0.6667, 0.1667, 0.2603], ["H", 0.8333, 0.5, 0.2603], ["H", 0.0, 0.8333, 0.2603], ["H", 1.0, 0.3333, 0.2603], ["O", 0.8678, 0.7091, 0.9614], ["Zr", 0.3553, 0.4562, 0.7662], ["Zr", 0.0752, 0.3076, 0.8719], ["O", 0.4801, 0.3005, 0.9107], ["O", 0.2192, 0.6193, 0.8054], ["O", 0.8311, 0.7863, 0.6976], ["Ta", 0.3438, 0.8289, 0.9384], ["O", 0.9826, 0.2784, 0.7114], ["O", 0.1886, 0.3617, 0.6438], ["O", 0.7757, 0.4529, 0.8574], ["O", 0.3665, 0.1881, 0.9592], ["O", 0.8264, 0.5994, 0.7399], ["O", 0.6499, 0.6066, 0.8612], ["Ta", 0.9753, 0.768, 0.7191], ["O", 0.1298, 0.3555, 0.7653], ["O", 0.2616, 0.3152, 0.8569], ["O", 0.9706, 0.5158, 0.6453], ["O", 0.6702, 0.1779, 0.9135], ["Ta", 0.0108, 0.8169, 0.7924], ["O", 0.9823, 0.7304, 0.8696], ["O", 0.0098, 0.9454, 0.8177], ["Zr", 0.1601, 0.698, 0.6795], ["O", 0.9181, 0.4098, 0.7614], ["Ta", 0.8439, 0.3671, 0.9362], ["O", 0.212, 0.8347, 0.962], ["O", 0.6854, 0.0213, 0.696], ["O", 0.4222, 0.6472, 0.8537], ["O", 0.8001, 0.0728, 0.7943], ["O", 0.3509, 0.3778, 0.6983], ["Zr", 0.5647, 0.7197, 0.8893], ["O", 0.6756, 0.831, 0.6468], ["O", 0.5029, 0.304, 0.8457], ["Ta", 0.7123, 0.0509, 0.8903], ["O", 0.3025, 0.1391, 0.8014], ["O", 0.7504, 0.7278, 0.9064], ["O", 0.4911, 0.0084, 0.9591], ["O", 0.1051, 0.6756, 0.7302], ["O", 0.423, 0.4794, 0.8053], ["O", 0.0615, 0.2325, 0.826], ["Ta", 0.1626, 0.8727, 0.8894], ["O", 0.1172, 0.4995, 0.8618], ["O", 0.4438, 0.1877, 0.7006], ["Ta", 0.7978, 0.4782, 0.6661], ["O", 0.6718, 0.3463, 0.6409], ["O", 0.1525, 0.2526, 0.907], ["O", 0.6522, 0.5022, 0.6893], ["O", 0.3557, 0.0037, 0.9123], ["O", 0.9965, 0.0196, 0.9607], ["O", 0.3009, 0.13, 0.6444], ["Zr", 0.005, 0.1888, 0.938], ["O", 0.3551, 0.8548, 0.6933], ["Zr", 0.4553, 0.4573, 0.8463], ["Zr", 0.5195, 0.8673, 0.6736], ["Zr", 0.1002, 0.4808, 0.7351], ["O", 0.7916, 0.6428, 0.6443], ["O", 0.2006, 0.0267, 0.8659], ["O", 0.8343, 0.0156, 0.9152], ["O", 0.3578, 0.6918, 0.9593], ["O", 0.0398, 0.883, 0.9158], ["O", 0.8199, 0.5007, 0.9134], ["O", 0.1804, 0.5329, 0.6934], ["O", 0.5218, 0.6898, 0.6906], ["O", 0.1774, 0.8239, 0.7922], ["Ta", 0.6727, 0.6824, 0.6727], ["O", 0.9997, 0.8717, 0.7547], ["O", 0.964, 0.3298, 0.9126], ["O", 0.5054, 0.5398, 0.6456], ["Zr", 0.322, 0.4952, 0.6702], ["Ta", 0.8317, 0.1995, 0.6871], ["Zr", 0.3613, 0.3727, 0.9318], ["Ta", 0.7843, 0.4658, 0.7684], ["Zr", 0.9557, 0.2674, 0.7956], ["O", 0.3413, 0.6858, 0.6482], ["O", 0.4887, 0.4906, 0.9608], ["Ta", 0.2591, 0.6572, 0.8439], ["O", 0.5674, 0.1246, 0.8052], ["O", 0.5356, 0.8695, 0.9089], ["Ta", 0.805, 0.6005, 0.8814], ["O", 0.4008, 0.9826, 0.7577], ["O", 0.185, 0.8311, 0.6466], ["O", 0.4929, 0.0037, 0.6473], ["O", 0.6646, 0.309, 0.959], ["O", 0.712, 0.8361, 0.9605], ["O", 0.6255, 0.3272, 0.7449], ["O", 0.6598, 0.9028, 0.8602], ["Zr", 0.1827, 0.1275, 0.8324], ["O", 0.6369, 0.1259, 0.8562], ["O", 0.8576, 0.2124, 0.9613], ["Zr", 0.3242, 0.7864, 0.7733], ["Zr", 0.3297, 0.0286, 0.6751], ["O", 0.3645, 0.2749, 0.7518], ["Ta", 0.4926, 0.3665, 0.7191], ["Zr", 0.6383, 0.9951, 0.8208], ["O", 0.183, 0.3251, 0.9608], ["Zr", 0.4569, 0.167, 0.7743], ["O", 0.9514, 0.6328, 0.6883], ["O", 0.7775, 0.3325, 0.6921], ["O", 0.9714, 0.4939, 0.9616], ["O", 0.1386, 0.8989, 0.6986], ["O", 0.8739, 0.6284, 0.7958], ["O", 0.5241, 0.5297, 0.7414], ["Ta", 0.4928, 0.1673, 0.9327], ["O", 0.3065, 0.6129, 0.7503], ["O", 0.2137, 0.7406, 0.9081], ["O", 0.482, 0.8398, 0.8004], ["O", 0.8773, 0.1587, 0.8683], ["Ta", 0.8604, 0.843, 0.9393], ["O", 0.4272, 0.5272, 0.9017], ["O", 0.6368, 0.3756, 0.7973], ["Ta", 0.6608, 0.2892, 0.834], ["O", 0.8606, 0.1851, 0.6478], ["O", 0.2535, 0.8147, 0.8545], ["O", 0.844, 0.3321, 0.8167]]}, "structure_after_r2scan": {"lattice_angstrom": [[9.567, 5.524, 0.0], [-9.567, 5.524, 0.0], [0.0, 0.0, 46.28]], "sites_fractional": [["Ga", 0.9965, 0.4997, 0.6065], ["Ga", 0.171, 0.8326, 0.6065], ["Ga", 0.001, 0.9999, 0.6002], ["Ga", 0.1662, 0.3352, 0.606], ["Ga", 0.3324, 0.6659, 0.6077], ["Ga", 0.3299, 0.1616, 0.6077], ["Ga", 0.4983, 0.4995, 0.607], ["Ga", 0.6666, 0.8288, 0.607], ["Ga", 0.4984, 0.0002, 0.6078], ["Ga", 0.6634, 0.3299, 0.6025], ["Ga", 0.8279, 0.66, 0.606], ["Ga", 0.8348, 0.1687, 0.6076], ["N", 0.1659, 0.6637, 0.5925], ["N", 0.3342, 0.9988, 0.5919], ["N", 0.1663, 0.1671, 0.5921], ["N", 0.3342, 0.5018, 0.5922], ["N", 0.5015, 0.8333, 0.5938], ["N", 0.4939, 0.3307, 0.5927], ["N", 0.6659, 0.6652, 0.592], ["N", 0.8322, 0.999, 0.5933], ["N", 0.6667, 0.1619, 0.5924], ["N", 0.8323, 0.4996, 0.5908], ["N", 0.9988, 0.83, 0.5937], ["N", 0.9982, 0.3336, 0.5927], ["Ga", 0.167, 0.6658, 0.5506], ["Ga", 0.3342, 0.0001, 0.5504], ["Ga", 0.1687, 0.1686, 0.5497], ["Ga", 0.334, 0.5012, 0.5505], ["Ga", 0.4995, 0.8332, 0.5511], ["Ga", 0.4983, 0.3333, 0.5504], ["Ga", 0.6661, 0.6662, 0.5502], ["Ga", 0.8314, 1.0, 0.55], ["Ga", 0.6663, 0.1648, 0.5503], ["Ga", 0.8341, 0.5004, 0.5495], ["Ga", 0.0001, 0.8312, 0.55], ["Ga", 0.9997, 0.3338, 0.5506], ["N", 0.0, 0.5, 0.5363], ["N", 0.1667, 0.8333, 0.5363], ["N", 0.0, 0.0, 0.5363], ["N", 0.1667, 0.3333, 0.5363], ["N", 0.3333, 0.6667, 0.5363], ["N", 0.3333, 0.1667, 0.5363], ["N", 0.5, 0.5, 0.5363], ["N", 0.6667, 0.8333, 0.5363], ["N", 0.5, 0.0, 0.5363], ["N", 0.6667, 0.3333, 0.5363], ["N", 0.8333, 0.6667, 0.5363], ["N", 0.8333, 0.1667, 0.5363], ["Ga", 0.0, 0.5, 0.494], ["Ga", 0.1667, 0.8333, 0.494], ["Ga", 0.0, 0.0, 0.494], ["Ga", 0.1667, 0.3333, 0.494], ["Ga", 0.3333, 0.6667, 0.494], ["Ga", 0.3333, 0.1667, 0.494], ["Ga", 0.5, 0.5, 0.494], ["Ga", 0.6667, 0.8333, 0.494], ["Ga", 0.5, 0.0, 0.494], ["Ga", 0.6667, 0.3333, 0.494], ["Ga", 0.8333, 0.6667, 0.494], ["Ga", 0.8333, 0.1667, 0.494], ["N", 0.1667, 0.6667, 0.4802], ["N", 0.3333, 1.0, 0.4802], ["N", 0.1667, 0.1667, 0.4802], ["N", 0.3333, 0.5, 0.4802], ["N", 0.5, 0.8333, 0.4802], ["N", 0.5, 0.3333, 0.4802], ["N", 0.6667, 0.6667, 0.4802], ["N", 0.8333, 1.0, 0.4802], ["N", 0.6667, 0.1667, 0.4802], ["N", 0.8333, 0.5, 0.4802], ["N", 0.0, 0.8333, 0.4802], ["N", 1.0, 0.3333, 0.4802], ["Ga", 0.1667, 0.6667, 0.4379], ["Ga", 0.3333, 1.0, 0.4379], ["Ga", 0.1667, 0.1667, 0.4379], ["Ga", 0.3333, 0.5, 0.4379], ["Ga", 0.5, 0.8333, 0.4379], ["Ga", 0.5, 0.3333, 0.4379], ["Ga", 0.6667, 0.6667, 0.4379], ["Ga", 0.8333, 1.0, 0.4379], ["Ga", 0.6667, 0.1667, 0.4379], ["Ga", 0.8333, 0.5, 0.4379], ["Ga", 0.0, 0.8333, 0.4379], ["Ga", 1.0, 0.3333, 0.4379], ["N", 0.0, 0.5, 0.4241], ["N", 0.1667, 0.8333, 0.4241], ["N", 0.0, 0.0, 0.4241], ["N", 0.1667, 0.3333, 0.4241], ["N", 0.3333, 0.6667, 0.4241], ["N", 0.3333, 0.1667, 0.4241], ["N", 0.5, 0.5, 0.4241], ["N", 0.6667, 0.8333, 0.4241], ["N", 0.5, 0.0, 0.4241], ["N", 0.6667, 0.3333, 0.4241], ["N", 0.8333, 0.6667, 0.4241], ["N", 0.8333, 0.1667, 0.4241], ["Ga", 0.0, 0.5, 0.3818], ["Ga", 0.1667, 0.8333, 0.3818], ["Ga", 0.0, 0.0, 0.3818], ["Ga", 0.1667, 0.3333, 0.3818], ["Ga", 0.3333, 0.6667, 0.3818], ["Ga", 0.3333, 0.1667, 0.3818], ["Ga", 0.5, 0.5, 0.3818], ["Ga", 0.6667, 0.8333, 0.3818], ["Ga", 0.5, 0.0, 0.3818], ["Ga", 0.6667, 0.3333, 0.3818], ["Ga", 0.8333, 0.6667, 0.3818], ["Ga", 0.8333, 0.1667, 0.3818], ["N", 0.1667, 0.6667, 0.368], ["N", 0.3333, 1.0, 0.368], ["N", 0.1667, 0.1667, 0.368], ["N", 0.3333, 0.5, 0.368], ["N", 0.5, 0.8333, 0.368], ["N", 0.5, 0.3333, 0.368], ["N", 0.6667, 0.6667, 0.368], ["N", 0.8333, 1.0, 0.368], ["N", 0.6667, 0.1667, 0.368], ["N", 0.8333, 0.5, 0.368], ["N", 0.0, 0.8333, 0.368], ["N", 1.0, 0.3333, 0.368], ["H", 0.3333, 1.0, 0.3459], ["H", 0.1667, 0.1667, 0.3459], ["H", 0.3333, 0.5, 0.3459], ["H", 0.5, 0.8333, 0.3459], ["H", 0.6667, 0.6667, 0.3459], ["H", 0.6667, 0.1667, 0.3459], ["H", 0.8333, 0.5, 0.3459], ["H", 0.0, 0.8333, 0.3459], ["H", 1.0, 0.3333, 0.3459], ["Ga", 0.9997, 0.5016, 0.001], ["Ga", 0.1702, 0.8348, 0.0004], ["Ga", 0.0014, 0.0028, 0.0007], ["Ga", 0.1707, 0.3357, 0.0007], ["Ga", 0.3347, 0.6672, 0.9994], ["Ga", 0.3358, 0.168, 0.9995], ["Ga", 0.5004, 0.5016, 0.9992], ["Ga", 0.6693, 0.8338, 0.999], ["Ga", 0.4998, 0.0011, 0.9994], ["Ga", 0.6643, 0.3323, 0.9997], ["Ga", 0.835, 0.6686, 0.0007], ["Ga", 0.8338, 0.1711, 0.0009], ["N", 0.1674, 0.666, 0.014], ["N", 0.3357, 0.0031, 0.0142], ["N", 0.1695, 0.1672, 0.0138], ["N", 0.3349, 0.5027, 0.0139], ["N", 0.503, 0.8354, 0.0129], ["N", 0.5009, 0.335, 0.0136], ["N", 0.6671, 0.6668, 0.0137], ["N", 0.8341, 0.0034, 0.0138], ["N", 0.6657, 0.1668, 0.0139], ["N", 0.8306, 0.4998, 0.0138], ["N", 0.0036, 0.8365, 0.0138], ["N", 0.0034, 0.3362, 0.0142], ["Ga", 0.1671, 0.6665, 0.056], ["Ga", 0.3339, 0.0009, 0.0559], ["Ga", 0.1674, 0.1666, 0.056], ["Ga", 0.3337, 0.5007, 0.0559], ["Ga", 0.5007, 0.8339, 0.0554], ["Ga", 0.5002, 0.3337, 0.0557], ["Ga", 0.6663, 0.6665, 0.0557], ["Ga", 0.833, 0.0002, 0.0559], ["Ga", 0.6661, 0.1664, 0.056], ["Ga", 0.8324, 0.4998, 0.056], ["Ga", 0.0009, 0.834, 0.056], ["Ga", 0.0008, 0.3339, 0.0562], ["N", 0.0, 0.5, 0.0699], ["N", 0.1667, 0.8333, 0.0699], ["N", 0.0, 0.0, 0.0699], ["N", 0.1667, 0.3333, 0.0699], ["N", 0.3333, 0.6667, 0.0699], ["N", 0.3333, 0.1667, 0.0699], ["N", 0.5, 0.5, 0.0699], ["N", 0.6667, 0.8333, 0.0699], ["N", 0.5, 0.0, 0.0699], ["N", 0.6667, 0.3333, 0.0699], ["N", 0.8333, 0.6667, 0.0699], ["N", 0.8333, 0.1667, 0.0699], ["Ga", 0.0, 0.5, 0.1122], ["Ga", 0.1667, 0.8333, 0.1122], ["Ga", 0.0, 0.0, 0.1122], ["Ga", 0.1667, 0.3333, 0.1122], ["Ga", 0.3333, 0.6667, 0.1122], ["Ga", 0.3333, 0.1667, 0.1122], ["Ga", 0.5, 0.5, 0.1122], ["Ga", 0.6667, 0.8333, 0.1122], ["Ga", 0.5, 0.0, 0.1122], ["Ga", 0.6667, 0.3333, 0.1122], ["Ga", 0.8333, 0.6667, 0.1122], ["Ga", 0.8333, 0.1667, 0.1122], ["N", 0.1667, 0.6667, 0.1261], ["N", 0.3333, 1.0, 0.1261], ["N", 0.1667, 0.1667, 0.1261], ["N", 0.3333, 0.5, 0.1261], ["N", 0.5, 0.8333, 0.1261], ["N", 0.5, 0.3333, 0.1261], ["N", 0.6667, 0.6667, 0.1261], ["N", 0.8333, 1.0, 0.1261], ["N", 0.6667, 0.1667, 0.1261], ["N", 0.8333, 0.5, 0.1261], ["N", 0.0, 0.8333, 0.1261], ["N", 1.0, 0.3333, 0.1261], ["Ga", 0.1667, 0.6667, 0.1684], ["Ga", 0.3333, 1.0, 0.1684], ["Ga", 0.1667, 0.1667, 0.1684], ["Ga", 0.3333, 0.5, 0.1684], ["Ga", 0.5, 0.8333, 0.1684], ["Ga", 0.5, 0.3333, 0.1684], ["Ga", 0.6667, 0.6667, 0.1684], ["Ga", 0.8333, 1.0, 0.1684], ["Ga", 0.6667, 0.1667, 0.1684], ["Ga", 0.8333, 0.5, 0.1684], ["Ga", 0.0, 0.8333, 0.1684], ["Ga", 1.0, 0.3333, 0.1684], ["N", 0.0, 0.5, 0.1822], ["N", 0.1667, 0.8333, 0.1822], ["N", 0.0, 0.0, 0.1822], ["N", 0.1667, 0.3333, 0.1822], ["N", 0.3333, 0.6667, 0.1822], ["N", 0.3333, 0.1667, 0.1822], ["N", 0.5, 0.5, 0.1822], ["N", 0.6667, 0.8333, 0.1822], ["N", 0.5, 0.0, 0.1822], ["N", 0.6667, 0.3333, 0.1822], ["N", 0.8333, 0.6667, 0.1822], ["N", 0.8333, 0.1667, 0.1822], ["Ga", 0.0, 0.5, 0.2245], ["Ga", 0.1667, 0.8333, 0.2245], ["Ga", 0.0, 0.0, 0.2245], ["Ga", 0.1667, 0.3333, 0.2245], ["Ga", 0.3333, 0.6667, 0.2245], ["Ga", 0.3333, 0.1667, 0.2245], ["Ga", 0.5, 0.5, 0.2245], ["Ga", 0.6667, 0.8333, 0.2245], ["Ga", 0.5, 0.0, 0.2245], ["Ga", 0.6667, 0.3333, 0.2245], ["Ga", 0.8333, 0.6667, 0.2245], ["Ga", 0.8333, 0.1667, 0.2245], ["N", 0.1667, 0.6667, 0.2383], ["N", 0.3333, 1.0, 0.2383], ["N", 0.1667, 0.1667, 0.2383], ["N", 0.3333, 0.5, 0.2383], ["N", 0.5, 0.8333, 0.2383], ["N", 0.5, 0.3333, 0.2383], ["N", 0.6667, 0.6667, 0.2383], ["N", 0.8333, 1.0, 0.2383], ["N", 0.6667, 0.1667, 0.2383], ["N", 0.8333, 0.5, 0.2383], ["N", 0.0, 0.8333, 0.2383], ["N", 1.0, 0.3333, 0.2383], ["H", 0.3333, 1.0, 0.2603], ["H", 0.1667, 0.1667, 0.2603], ["H", 0.3333, 0.5, 0.2603], ["H", 0.5, 0.8333, 0.2603], ["H", 0.6667, 0.6667, 0.2603], ["H", 0.6667, 0.1667, 0.2603], ["H", 0.8333, 0.5, 0.2603], ["H", 0.0, 0.8333, 0.2603], ["H", 1.0, 0.3333, 0.2603], ["O", 0.8589, 0.7031, 0.9615], ["Zr", 0.3345, 0.4289, 0.7675], ["Zr", 0.0656, 0.3093, 0.8718], ["O", 0.4738, 0.2954, 0.9111], ["O", 0.1693, 0.5901, 0.8034], ["O", 0.822, 0.7546, 0.6992], ["Ta", 0.3342, 0.8218, 0.938], ["O", 0.9784, 0.2601, 0.7097], ["O", 0.1837, 0.3493, 0.6444], ["O", 0.76, 0.4311, 0.8574], ["O", 0.3583, 0.1819, 0.9593], ["O", 0.8188, 0.5683, 0.7427], ["O", 0.6343, 0.5893, 0.8609], ["Ta", 0.9592, 0.7317, 0.7224], ["O", 0.1066, 0.3245, 0.7654], ["O", 0.2368, 0.2931, 0.8567], ["O", 0.9739, 0.5147, 0.6459], ["O", 0.6607, 0.1708, 0.9139], ["Ta", 0.9793, 0.7942, 0.7941], ["O", 0.9656, 0.716, 0.8696], ["O", 0.9745, 0.9254, 0.8181], ["Zr", 0.1506, 0.682, 0.6765], ["O", 0.8982, 0.3766, 0.7588], ["Ta", 0.8361, 0.3626, 0.9366], ["O", 0.2057, 0.8331, 0.9622], ["O", 0.6804, 0.0008, 0.6965], ["O", 0.4165, 0.6405, 0.8534], ["O", 0.7646, 0.0576, 0.7965], ["O", 0.3488, 0.367, 0.6987], ["Zr", 0.5525, 0.7114, 0.8891], ["O", 0.6736, 0.8161, 0.6475], ["O", 0.4816, 0.2916, 0.8485], ["Ta", 0.7024, 0.0461, 0.8901], ["O", 0.276, 0.1282, 0.8016], ["O", 0.7379, 0.7161, 0.9061], ["O", 0.4829, 0.0026, 0.9591], ["O", 0.1002, 0.6601, 0.7414], ["O", 0.3915, 0.4622, 0.8073], ["O", 0.0324, 0.222, 0.8261], ["Ta", 0.1464, 0.859, 0.8888], ["O", 0.1301, 0.5013, 0.8601], ["O", 0.4278, 0.1641, 0.7023], ["Ta", 0.7932, 0.4622, 0.6677], ["O", 0.6756, 0.3337, 0.6411], ["O", 0.1438, 0.2508, 0.9073], ["O", 0.6458, 0.4819, 0.6896], ["O", 0.3447, 0.9968, 0.9119], ["O", 0.9866, 0.0121, 0.9602], ["O", 0.2973, 0.1178, 0.6454], ["Zr", 0.9963, 0.1827, 0.9378], ["O", 0.3476, 0.8367, 0.6928], ["Zr", 0.43, 0.4461, 0.8487], ["Zr", 0.5138, 0.8525, 0.6739], ["Zr", 0.0839, 0.4545, 0.7358], ["O", 0.7936, 0.6302, 0.6457], ["O", 0.1816, 0.0104, 0.8645], ["O", 0.8232, 0.0087, 0.9146], ["O", 0.3459, 0.6854, 0.9597], ["O", 0.027, 0.8759, 0.9152], ["O", 0.8043, 0.4904, 0.9136], ["O", 0.1783, 0.5264, 0.6947], ["O", 0.5175, 0.676, 0.6913], ["O", 0.1502, 0.8137, 0.7964], ["Ta", 0.6656, 0.6647, 0.6732], ["O", 0.9781, 0.8461, 0.7552], ["O", 0.9593, 0.3299, 0.9129], ["O", 0.5016, 0.5258, 0.6465], ["Zr", 0.3142, 0.4816, 0.6715], ["Ta", 0.8247, 0.1789, 0.6865], ["Zr", 0.3513, 0.3637, 0.9315], ["Ta", 0.765, 0.4307, 0.7733], ["Zr", 0.9278, 0.2489, 0.7944], ["O", 0.3342, 0.6715, 0.6481], ["O", 0.4773, 0.4859, 0.9603], ["Ta", 0.2614, 0.6608, 0.8386], ["O", 0.5342, 0.1038, 0.8067], ["O", 0.5173, 0.8548, 0.9095], ["Ta", 0.7877, 0.5836, 0.8808], ["O", 0.3685, 0.9526, 0.7598], ["O", 0.181, 0.8216, 0.6454], ["O", 0.4895, 0.9914, 0.6478], ["O", 0.6567, 0.3025, 0.9593], ["O", 0.7036, 0.8305, 0.9603], ["O", 0.6078, 0.3012, 0.7471], ["O", 0.6476, 0.8957, 0.8608], ["Zr", 0.1501, 0.108, 0.8321], ["O", 0.6137, 0.1101, 0.856], ["O", 0.8507, 0.2076, 0.9614], ["Zr", 0.2678, 0.7494, 0.7717], ["Zr", 0.3185, 0.0094, 0.6762], ["O", 0.3432, 0.2499, 0.7507], ["Ta", 0.4852, 0.3487, 0.7208], ["Zr", 0.5976, 0.9703, 0.822], ["O", 0.1727, 0.3159, 0.9611], ["Zr", 0.4254, 0.1398, 0.7749], ["O", 0.9505, 0.5888, 0.6941], ["O", 0.765, 0.3073, 0.6916], ["O", 0.9624, 0.4897, 0.9619], ["O", 0.1248, 0.8542, 0.6989], ["O", 0.8458, 0.6038, 0.7977], ["O", 0.5132, 0.5044, 0.744], ["Ta", 0.4828, 0.1584, 0.9325], ["O", 0.2883, 0.5807, 0.7521], ["O", 0.1965, 0.7323, 0.9094], ["O", 0.4189, 0.8047, 0.8082], ["O", 0.8608, 0.1664, 0.8692], ["Ta", 0.8497, 0.8335, 0.9388], ["O", 0.4156, 0.5105, 0.8992], ["O", 0.5978, 0.3542, 0.7982], ["Ta", 0.6287, 0.274, 0.8347], ["O", 0.8538, 0.1686, 0.6471], ["O", 0.2382, 0.7975, 0.8554], ["O", 0.8084, 0.3321, 0.8087]]}, "definitions": "The barrier for holes is the channel's valence edge less the insulator's, and that for electrons is the insulator's conduction edge less the channel's. By our own rule, the glass's valence edge passes over one filled level for every 20 anions, which in oxides usually puts it 0.2 to 0.7 eV under the highest, and with nitrogen can put it further. Its conduction edge passes over up to as many empty levels that are spread over fewer than ten atoms.", "run_times": ["r²SCAN and HSE06 on the channel's crystal (4 atoms): 11 s on 16 vCPUs (Intel Xeon).", "melt, quench and vibrations of the glass with PET-MAD, 6 runs (104 atoms): 978 to 2,252 s each on 4 vCPUs (AMD EPYC, Intel Xeon).", "r²SCAN relaxation of the glass in the DFT code, 6 runs (104 atoms): 138 to 628 s each on 16 vCPUs (AMD EPYC, Intel Xeon).", "levels of the glass in the DFT code, once with HSE06 and twice with dielectric-dependent PBE0, 6 runs (104 atoms): 210 to 450 s each on 16 vCPUs (AMD EPYC).", "melt and quench of the insulator on the channel with PET-MAD, 10 runs (281 atoms): 1,207 to 1,515 s each on 16 vCPUs (AMD EPYC).", "r²SCAN relaxation of the stack in the DFT code, 10 runs (371 atoms): 382 to 901 s each on 16 vCPUs (AMD EPYC, Intel Xeon)."]}